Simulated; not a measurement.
{"formula": "Mg3MoO6", "space_group": "R-3", "property": "electronic permittivity and Born charges", "method": {"name": "HSE06 perturbation theory, with the ions held, on the structure from r²SCAN", "program": "dft", "known_error": "In our tests of HSE06 on 19 crystals without moments, the electronic permittivity was typically 2% from the measured one, and at worst 35% too low."}, "notes": ["The indices and the reflectance, at normal incidence, hold well below the gap and above the vibrations, and the polarisability is by Clausius and Mossotti's relation. A single permittivity is a mean over directions, and the single index and the reflectance follow from the mean electronic permittivity. The principal indices are listed lowest first, and the birefringence is their spread.", "Tensors have x along a and y in the plane of a and b, and a Born tensor is that of the atom at its site's listed position, with a row for each direction of the field. An element's sites are numbered in the structure's order.", "The structure's stability wasn't tested in HSE06.", "The remaining notes are on the crystal's structure and ground state.", "The gap in r²SCAN is typically 20 to 30% too narrow, by our tests."], "caution": "The crystal's structure or ground state is in some doubt; see the notes after the results.", "values": {"electronic_permittivity": 3.98, "refractive_index": 2.0, "principal_refractive_indices": [1.966, 2.009, 2.009], "birefringence": 0.043, "reflectance_below_the_gap": 0.11, "electronic_polarisability_Å3_per_formula_unit": 12.9, "electronic_permittivity_tensor": [[4.04, 0, 0], [0, 4.04, 0], [0, 0, 3.87]], "born_charges_e": [{"site": "Mg", "mean": 2.27, "tensor": [[1.98, -0.14, -0.1], [-0.05, 2.66, -0.22], [-0.5, 0.23, 2.18]]}, {"site": "Mo1", "mean": 7.31, "tensor": [[7.13, -0.11, 0], [0.11, 7.13, 0], [0, 0, 7.67]]}, {"site": "Mo2", "mean": 7.31, "tensor": [[7.8, 0.09, 0], [-0.09, 7.8, 0], [0, 0, 6.32]]}, {"site": "O1", "mean": -2.34, "tensor": [[-1.9, 0.64, -0.71], [0.59, -2.87, 1.21], [-0.36, 0.97, -2.26]]}, {"site": "O2", "mean": -2.37, "tensor": [[-1.7, 0.61, -0.45], [0.56, -3.15, 0.91], [-0.31, 1.05, -2.25]]}]}, "structure": {"cell": {"a": 8.607, "c": 10.115}, "sites": [["Mg", "18f", 0.0429, 0.2701, 0.2063], ["Mo", "3a", 0, 0, 0], ["Mo", "3b", 0, 0, 0.5], ["O", "18f", 0.0214, 0.1865, 0.8861], ["O", "18f", 0.0241, 0.1975, 0.3971]], "relaxed_in": "r²SCAN", "starting_structure": "a calculated one from the Alexandria database"}, "ground_state": {"method": "r²SCAN", "program": "dft", "energy_above_hull_meV_per_atom": 61, "magnetic_order": "none"}, "notes_on_the_results": {"notes": ["The remaining notes are on the crystal's structure and ground state.", "Another structure of this formula, one from Alexandria in space group R3, lies 17 meV per atom below the crystal."]}, "run_times": {"this_property": ["HSE06 single point (20 atoms, 3×3×3 k-mesh): 14 s on 16 vCPUs (AMD EPYC).", "HSE06 DFPT permittivity and Born charges with their ground state (20 atoms, 3×3×3 k-mesh): 6.0 min on 16 vCPUs (AMD EPYC).", "Together these used 1.7 vCPU-hours."]}}